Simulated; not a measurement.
{"material": "YGe on ZnTe(001)", "family": "metallic compounds on III–V and II–VI semiconductors", "design": {"semiconductor": "ZnTe", "face": "(001)", "contact": "YGe"}, "name": "YGe on ZnTe(001)", "semiconductor": "ZnTe", "semiconductor_face": "(001)", "contact": "YGe", "contact_structure": "CrB type", "contact_space_group": "Cmcm", "spin": "none, so any magnetic order is left out", "terminating_element": null, "segregated_element": null, "method": "Periodic cells of alternating semiconductor and contact, each with two interfaces and its own orientation of the contact, which takes the strain. The learned potential PET-MAD chose each cell's endings and arrangement. Our DFT code then relaxed all but the semiconductor's middle in r²SCAN (PAW, 480 eV). A barrier joins r²SCAN's Fermi level to the bulk's HSE06 band edges through the electrostatic potential in that middle, with spin–orbit coupling in the valence edge. It and the interface energy are means of the cell's two interfaces. The interface energy is against the bulk semiconductor and the strained contact, whose strain energy is the learned potential's, at the chemical potentials given, which are in the middle of any range that is left free, and against the pure element for any added atoms. That with no reservoir has each cell at the potentials that favour it least, of those that the two crystals allow. A relaxation has settled once its forces are under 0.12 eV/Å and the next step promises under 0.03 eV, or once they are under 0.35 eV/Å and two steps have gained under 0.03 eV.", "check_against_measurements": {"summary": "This method failed its comparison with measurements on such contacts. Against 47 published barriers of cleanly laid contacts on III–V crystals, nearly all pure metals and two on an antimony-covered face, it was 0.30 eV off (root mean square), and 0.19 eV too low on average. The difference between two contacts on one crystal was 0.22 eV off, which is worse than the 0.17 eV of predicting none, though the difference between two semiconductors under one metal did beat that. These compounds, the ordered alloys and interface energies are unchecked. So these values are this method's, and aren't known to be a real contact's.", "properties": {}}, "notes": ["every interface is clean and at 0 K; the search lets the outer 3 to 4 Å of each crystal mix, which for a reactive metal can take up most or all of the contact, as that may be only 11 Å thick", "the search is short and can miss the lowest arrangement, and the barriers have no image lowering or band bending", "the k-mesh is shifted to leave out the zone's centre, so states at a band's very edge aren't sampled; a negative barrier means that the Fermi level lies in the band, and its size is rough", "VASP supplied the band edges' small steps from the k-mesh to the true extrema, and the spin–orbit shift", "the comparison with measurements above has no II–VI crystal; in a separate one, electron barriers on ZnS, ZnTe and CdTe were nearly 0.4 eV too low"], "caution": "Some of these results are doubtful; see the notes after them.", "electron_barrier_eV": 0.78, "hole_barrier_eV": 1.18, "hse06_band_gap_eV": 1.96, "interface_energy_J_per_m2": -0.19, "interface_energy_with_no_reservoir_J_per_m2": 0.82, "values_are": "means over the cells", "cells_without_a_result": 0, "barrier_standard_error_eV": 0.14, "barrier_standard_error_is": "from the difference between a cell's two interfaces", "chemical_potentials_against_the_elements_eV": {"Zn": -0.57, "Te": -0.57, "Y": -1.0, "Ge": -1.0}, "cells": [{"contact_face": "(110)", "contact_strains_percent": [5.9, 3.0], "area_angstrom2": 74.8, "formula": "Ge18Te35Y25Zn28", "electron_barrier_eV": 0.93, "hole_barrier_eV": 1.03, "interface_energy_J_per_m2": -0.45, "rough_electron_barriers_at_the_semiconductors_upper_and_lower_faces_from_the_field_in_its_middle_eV": [0.73, 1.13], "depth_of_the_deepest_atom_whose_bonding_differs_from_the_bulks_angstrom": 4.6, "k_mesh": [4, 2, 1], "largest_force_eV_per_angstrom": 0.053, "relaxation_settled": true, "thickest_mixed_layer_angstrom": 2.5, "contact_atoms": 43, "contact_atoms_over_3.6_angstrom_from_the_semiconductors": 30, "structure_from_the_learned_potential": {"lattice_angstrom": [[4.324, 4.324, 0.0], [-8.647, 8.647, 0.0], [-0.555, -2.077, 39.566]], "species": ["Ge", "Ge", "Ge", "Ge", "Ge", "Ge", "Y", "Y", "Y", "Y", "Y", "Y", "Te", "Te", "Te", "Te", "Te", "Zn", "Y", "Zn", "Zn", "Zn", "Te", "Te", "Te", "Te", "Zn", "Zn", "Zn", "Zn", "Te", "Te", "Te", "Te", "Zn", "Zn", "Zn", "Zn", "Te", "Te", "Te", "Te", "Zn", "Zn", "Zn", "Zn", "Te", "Te", "Te", "Te", "Zn", "Zn", "Zn", "Zn", "Te", "Te", "Te", "Te", "Zn", "Zn", "Zn", "Zn", "Te", "Te", "Te", "Te", "Zn", "Zn", "Zn", "Zn", "Te", "Te", "Te", "Te", "Te", "Te", "Y", "Y", "Y", "Y", "Y", "Y", "Ge", "Ge", "Ge", "Ge", "Ge", "Ge", "Y", "Y", "Y", "Y", "Y", "Y", "Ge", "Ge", "Ge", "Ge", "Ge", "Ge", "Y", "Y", "Y", "Y", "Y", "Y"], "cartesian_positions_angstrom": [[-1.4, 6.651, -15.445], [1.557, 3.753, -15.431], [-4.245, 9.437, -15.39], [-4.113, 6.745, -14.601], [-1.256, 3.852, -14.587], [-6.97, 9.583, -14.542], [0.958, 6.174, -13.822], [-4.677, 11.838, -13.789], [-1.844, 9.006, -13.719], [0.327, 2.575, -12.472], [-2.536, 5.441, -12.458], [-5.332, 8.309, -12.412], [2.464, 4.726, -11.708], [-0.419, 7.577, -11.494], [-3.196, 10.559, -11.41], [-1.266, 3.96, -10.094], [-6.485, 9.751, -9.914], [-4.165, 6.441, -10.071], [3.91, 3.937, -9.222], [1.892, 6.181, -9.001], [0.509, 4.372, -8.116], [-4.965, 8.689, -7.966], [0.016, 2.036, -6.922], [-0.005, 6.667, -6.848], [-4.374, 6.369, -7.114], [-4.301, 10.881, -6.806], [-2.162, 10.809, -5.35], [2.162, 2.162, -5.35], [2.162, 6.486, -5.35], [-2.162, 6.486, -5.35], [-6.486, 8.647, -3.822], [2.162, 4.324, -3.822], [-2.162, 4.324, -3.822], [-2.162, 8.647, -3.822], [0.0, 8.647, -2.293], [-4.324, 8.647, -2.293], [4.324, 4.324, -2.293], [0.0, 4.324, -2.293], [-4.324, 6.486, -0.764], [-4.324, 10.809, -0.764], [0.0, 2.162, -0.764], [0.0, 6.486, -0.764], [2.162, 6.486, 0.764], [-2.162, 6.486, 0.764], [-2.162, 10.809, 0.764], [2.162, 2.162, 0.764], [-2.162, 4.324, 2.293], [-2.162, 8.647, 2.293], [-6.486, 8.647, 2.293], [2.162, 4.324, 2.293], [4.324, 4.324, 3.822], [0.0, 4.324, 3.822], [0.0, 8.647, 3.822], [-4.324, 8.647, 3.822], [0.0, 2.162, 5.35], [0.0, 6.486, 5.35], [-4.324, 6.486, 5.35], [-4.324, 10.809, 5.35], [-2.121, 10.701, 6.922], [2.149, 2.068, 6.888], [2.161, 6.576, 6.79], [-2.162, 6.545, 6.851], [2.054, 4.377, 8.217], [-2.315, 8.591, 8.431], [-2.181, 4.331, 8.424], [-6.479, 8.674, 8.689], [-0.106, 8.22, 9.676], [4.155, 4.183, 9.756], [-0.001, 4.644, 9.821], [-5.362, 9.346, 11.054], [-0.015, 6.471, 11.606], [2.794, 3.335, 11.748], [-2.912, 9.421, 11.861], [-0.75, 2.814, 13.2], [-3.723, 5.612, 13.227], [-6.589, 8.537, 13.326], [1.418, 4.966, 14.012], [-1.606, 7.802, 14.016], [-4.39, 10.691, 14.18], [-2.176, 4.273, 15.409], [0.696, 1.448, 15.464], [-5.048, 7.108, 15.471], [0.066, 6.515, 16.244], [2.945, 3.714, 16.276], [-2.8, 9.363, 16.321], [0.268, 3.88, 17.089], [-2.623, 6.683, 17.106], [-5.552, 9.531, 17.13], [-4.724, 4.581, 18.139], [-7.631, 7.474, 18.12], [-1.845, 1.747, 18.126], [-3.895, 8.317, 19.227], [1.884, 2.576, 19.217], [-0.991, 5.454, 19.232], [-5.989, 6.236, 20.288], [-0.196, 0.495, 20.283], [-3.067, 3.37, 20.284], [-1.492, 7.861, 20.969], [-4.361, 10.733, 20.979], [1.427, 4.984, 20.977], [-3.578, 5.773, 22.023], [-6.437, 8.645, 22.064], [-0.672, 2.897, 22.055], [-2.715, 9.485, 23.146], [3.072, 3.739, 23.161], [0.162, 6.634, 23.13]]}, "structure_relaxed_in_r2scan": {"lattice_angstrom": [[4.324, 4.324, 0.0], [-8.647, 8.647, 0.0], [-0.519, -2.031, 39.512]], "species": ["Ge", "Ge", "Ge", "Ge", "Ge", "Ge", "Y", "Y", "Y", "Y", "Y", "Y", "Te", "Te", "Te", "Te", "Te", "Zn", "Y", "Zn", "Zn", "Zn", "Te", "Te", "Te", "Te", "Zn", "Zn", "Zn", "Zn", "Te", "Te", "Te", "Te", "Zn", "Zn", "Zn", "Zn", "Te", "Te", "Te", "Te", "Zn", "Zn", "Zn", "Zn", "Te", "Te", "Te", "Te", "Zn", "Zn", "Zn", "Zn", "Te", "Te", "Te", "Te", "Zn", "Zn", "Zn", "Zn", "Te", "Te", "Te", "Te", "Zn", "Zn", "Zn", "Zn", "Te", "Te", "Te", "Te", "Te", "Te", "Y", "Y", "Y", "Y", "Y", "Y", "Ge", "Ge", "Ge", "Ge", "Ge", "Ge", "Y", "Y", "Y", "Y", "Y", "Y", "Ge", "Ge", "Ge", "Ge", "Ge", "Ge", "Y", "Y", "Y", "Y", "Y", "Y"], "cartesian_positions_angstrom": [[-1.423, 6.599, -15.402], [1.508, 3.698, -15.387], [-4.246, 9.418, -15.369], [-4.099, 6.731, -14.604], [-1.218, 3.858, -14.592], [-6.961, 9.609, -14.56], [0.977, 6.185, -13.83], [-4.654, 11.849, -13.815], [-1.824, 9.002, -13.725], [0.367, 2.585, -12.459], [-2.514, 5.451, -12.463], [-5.301, 8.341, -12.44], [2.509, 4.729, -11.732], [-0.398, 7.567, -11.477], [-3.172, 10.598, -11.413], [-1.229, 3.947, -10.079], [-6.497, 9.771, -9.927], [-4.204, 6.407, -10.07], [3.881, 3.98, -9.204], [1.869, 6.201, -8.991], [0.548, 4.358, -8.106], [-4.956, 8.688, -8.015], [0.02, 2.043, -6.895], [-0.008, 6.66, -6.844], [-4.392, 6.371, -7.099], [-4.306, 10.871, -6.807], [-2.162, 10.809, -5.35], [2.162, 2.162, -5.35], [2.162, 6.486, -5.35], [-2.162, 6.486, -5.35], [-6.486, 8.647, -3.822], [2.162, 4.324, -3.822], [-2.162, 4.324, -3.822], [-2.162, 8.647, -3.822], [0.0, 8.647, -2.293], [-4.324, 8.647, -2.293], [4.324, 4.324, -2.293], [0.0, 4.324, -2.293], [-4.324, 6.486, -0.764], [-4.324, 10.809, -0.764], [0.0, 2.162, -0.764], [0.0, 6.486, -0.764], [2.162, 6.486, 0.764], [-2.162, 6.486, 0.764], [-2.162, 10.809, 0.764], [2.162, 2.162, 0.764], [-2.162, 4.324, 2.293], [-2.162, 8.647, 2.293], [-6.486, 8.647, 2.293], [2.162, 4.324, 2.293], [4.324, 4.324, 3.822], [0.0, 4.324, 3.822], [0.0, 8.647, 3.822], [-4.324, 8.647, 3.822], [0.0, 2.162, 5.35], [0.0, 6.486, 5.35], [-4.324, 6.486, 5.35], [-4.324, 10.809, 5.35], [-2.121, 10.695, 6.926], [2.145, 2.062, 6.911], [2.161, 6.576, 6.8], [-2.156, 6.554, 6.854], [2.05, 4.378, 8.223], [-2.313, 8.593, 8.429], [-2.19, 4.337, 8.419], [-6.474, 8.667, 8.699], [-0.109, 8.222, 9.699], [4.16, 4.183, 9.765], [-0.009, 4.643, 9.827], [-5.379, 9.35, 11.097], [-0.019, 6.464, 11.604], [2.802, 3.329, 11.75], [-2.919, 9.404, 11.863], [-0.752, 2.796, 13.195], [-3.728, 5.621, 13.228], [-6.594, 8.496, 13.34], [1.391, 4.945, 14.023], [-1.61, 7.772, 14.027], [-4.411, 10.66, 14.188], [-2.194, 4.251, 15.434], [0.682, 1.426, 15.487], [-5.066, 7.084, 15.51], [0.048, 6.496, 16.257], [2.916, 3.683, 16.293], [-2.833, 9.313, 16.339], [0.278, 3.883, 17.069], [-2.622, 6.668, 17.107], [-5.526, 9.554, 17.117], [-4.709, 4.593, 18.17], [-7.608, 7.493, 18.146], [-1.824, 1.761, 18.145], [-3.882, 8.327, 19.233], [1.9, 2.593, 19.218], [-0.968, 5.46, 19.234], [-5.955, 6.276, 20.279], [-0.156, 0.527, 20.273], [-3.019, 3.408, 20.271], [-1.5, 7.836, 20.968], [-4.368, 10.724, 20.972], [1.428, 4.974, 20.961], [-3.56, 5.779, 21.994], [-6.428, 8.658, 22.026], [-0.651, 2.907, 22.015], [-2.708, 9.489, 23.085], [3.068, 3.745, 23.094], [0.178, 6.63, 23.066]]}}, {"contact_face": "(021)", "contact_strains_percent": [0.9, -2.7], "area_angstrom2": 112.2, "formula": "Ge32Te48Y40Zn42", "electron_barrier_eV": 0.59, "hole_barrier_eV": 1.37, "interface_energy_J_per_m2": -0.18, "k_mesh": [4, 2, 1], "largest_force_eV_per_angstrom": 0.034, "relaxation_settled": true, "thickest_mixed_layer_angstrom": 0.0, "contact_atoms": 72, "contact_atoms_over_3.6_angstrom_from_the_semiconductors": 56, "structure_from_the_learned_potential": {"lattice_angstrom": [[8.647, 0.0, 0.0], [0.0, 12.971, 0.0], [4.312, -3.817, 38.844]], "species": ["Y", "Y", "Y", "Y", "Ge", "Ge", "Ge", "Ge", "Ge", "Ge", "Ge", "Ge", "Y", "Y", "Y", "Y", "Y", "Y", "Y", "Y", "Te", "Te", "Te", "Te", "Te", "Te", "Zn", "Zn", "Zn", "Zn", "Zn", "Zn", "Te", "Te", "Te", "Te", "Te", "Te", "Zn", "Zn", "Zn", "Zn", "Zn", "Zn", "Te", "Te", "Te", "Te", "Te", "Te", "Zn", "Zn", "Zn", "Zn", "Zn", "Zn", "Te", "Te", "Te", "Te", "Te", "Te", "Zn", "Zn", "Zn", "Zn", "Zn", "Zn", "Te", "Te", "Te", "Te", "Te", "Te", "Zn", "Zn", "Zn", "Zn", "Zn", "Zn", "Te", "Te", "Te", "Te", "Te", "Te", "Zn", "Zn", "Zn", "Zn", "Zn", "Zn", "Te", "Te", "Te", "Te", "Te", "Te", "Zn", "Zn", "Zn", "Zn", "Zn", "Zn", "Te", "Te", "Te", "Te", "Te", "Te", "Y", "Y", "Y", "Y", "Y", "Y", "Y", "Y", "Ge", "Ge", "Ge", "Ge", "Ge", "Ge", "Ge", "Ge", "Y", "Y", "Y", "Y", "Y", "Y", "Y", "Y", "Ge", "Ge", "Ge", "Ge", "Ge", "Ge", "Ge", "Ge", "Y", "Y", "Y", "Y", "Y", "Y", "Y", "Y", "Ge", "Ge", "Ge", "Ge", "Ge", "Ge", "Ge", "Ge", "Y", "Y", "Y", "Y"], "cartesian_positions_angstrom": [[6.49, 0.29, -15.355], [2.166, 0.29, -15.355], [0.004, 6.752, -15.34], [4.327, 6.752, -15.34], [6.486, 8.393, -14.174], [2.162, 8.393, -14.174], [4.326, 1.801, -13.965], [8.65, 1.801, -13.965], [2.166, 10.904, -13.53], [6.49, 10.904, -13.53], [0.004, 4.452, -13.432], [4.327, 4.452, -13.432], [6.488, 6.082, -12.288], [2.164, 6.082, -12.288], [8.649, 12.432, -12.271], [4.325, 12.432, -12.271], [4.323, 9.039, -12.244], [-0.0, 9.039, -12.244], [6.488, 2.535, -12.152], [2.165, 2.535, -12.152], [2.16, 0.19, -10.092], [6.484, 0.191, -10.092], [6.488, 8.416, -10.073], [2.164, 8.416, -10.073], [6.485, 4.364, -9.783], [2.162, 4.364, -9.783], [4.325, 8.603, -8.42], [0.001, 8.603, -8.42], [-0.003, 0.039, -8.413], [4.321, 0.039, -8.413], [4.323, 4.335, -8.329], [-0.0, 4.335, -8.329], [4.324, 2.154, -6.866], [4.325, 6.502, -6.852], [4.324, 10.808, -6.967], [-0.0, 2.154, -6.867], [0.001, 6.502, -6.853], [8.648, 10.808, -6.967], [6.486, 10.809, -5.35], [6.486, 2.162, -5.35], [6.486, 6.486, -5.35], [2.162, 10.809, -5.35], [2.162, 2.162, -5.35], [2.162, 6.486, -5.35], [6.486, 12.971, -3.822], [6.486, 4.324, -3.822], [6.486, 8.647, -3.822], [2.162, 12.971, -3.822], [2.162, 4.324, -3.822], [2.162, 8.647, -3.822], [0.0, 8.647, -2.293], [0.0, 0.0, -2.293], [0.0, 4.324, -2.293], [4.324, 8.647, -2.293], [4.324, 0.0, -2.293], [4.324, 4.324, -2.293], [0.0, 10.809, -0.764], [0.0, 2.162, -0.764], [0.0, 6.486, -0.764], [4.324, 10.809, -0.764], [4.324, 2.162, -0.764], [4.324, 6.486, -0.764], [2.162, 6.486, 0.764], [2.162, 10.809, 0.764], [2.162, 2.162, 0.764], [6.486, 6.486, 0.764], [6.486, 10.809, 0.764], [6.486, 2.162, 0.764], [2.162, 8.647, 2.293], [2.162, 12.971, 2.293], [2.162, 4.324, 2.293], [6.486, 8.647, 2.293], [6.486, 12.971, 2.293], [6.486, 4.324, 2.293], [4.324, 4.324, 3.822], [4.324, 8.647, 3.822], [4.324, 0.0, 3.822], [8.647, 4.324, 3.822], [8.647, 8.647, 3.822], [8.647, 0.0, 3.822], [4.324, 6.486, 5.35], [4.324, 10.809, 5.35], [4.324, 2.162, 5.35], [8.647, 6.486, 5.35], [8.647, 10.809, 5.35], [8.647, 2.162, 5.35], [6.486, 2.182, 6.862], [6.486, 6.45, 6.855], [6.486, 10.82, 6.857], [2.162, 2.182, 6.862], [2.162, 6.45, 6.855], [2.162, 10.82, 6.857], [2.162, 8.619, 8.342], [6.486, 8.619, 8.342], [6.485, 0.029, 8.382], [2.162, 0.029, 8.382], [6.48, 4.318, 8.486], [2.156, 4.318, 8.486], [8.647, 8.572, 9.813], [4.323, 8.572, 9.813], [4.323, 0.047, 9.874], [8.647, 0.047, 9.874], [8.64, 4.358, 10.012], [4.316, 4.358, 10.012], [0.012, 10.774, 11.268], [4.335, 10.774, 11.268], [8.647, 6.586, 11.572], [4.323, 6.586, 11.572], [4.32, 2.093, 11.608], [8.644, 2.093, 11.608], [4.318, 12.601, 13.644], [8.642, 12.601, 13.644], [2.157, 6.151, 13.754], [6.481, 6.151, 13.754], [2.161, 2.697, 13.785], [6.485, 2.697, 13.785], [8.646, 9.11, 13.807], [4.323, 9.11, 13.807], [8.644, 4.269, 15.001], [4.32, 4.269, 15.001], [2.158, 10.719, 14.978], [6.482, 10.719, 14.978], [2.158, 0.368, 15.471], [6.482, 0.368, 15.471], [8.644, 6.789, 15.672], [4.32, 6.789, 15.672], [2.158, 8.412, 16.852], [6.482, 8.412, 16.852], [8.644, 1.902, 16.852], [4.32, 1.902, 16.852], [2.158, 4.884, 17.048], [6.482, 4.884, 17.048], [4.32, 11.399, 16.987], [8.644, 11.399, 16.987], [2.155, 0.017, 18.307], [6.479, 0.017, 18.307], [4.318, 6.509, 18.309], [8.641, 6.509, 18.309], [2.158, 2.556, 18.833], [6.482, 2.556, 18.833], [4.32, 9.077, 18.821], [8.644, 9.077, 18.821], [2.157, 10.677, 20.112], [6.481, 10.677, 20.112], [4.319, 4.169, 20.11], [8.643, 4.169, 20.11], [2.156, 7.175, 20.236], [6.479, 7.175, 20.236], [4.317, 0.675, 20.243], [8.641, 0.675, 20.243], [2.154, 2.27, 21.539], [6.478, 2.27, 21.539], [4.316, 8.796, 21.51], [8.64, 8.796, 21.51], [2.157, 4.837, 22.038], [6.48, 4.837, 22.038], [4.319, 11.341, 22.046], [8.642, 11.341, 22.046], [2.155, -0.05, 23.38], [6.479, -0.05, 23.38], [4.317, 6.465, 23.293], [8.641, 6.465, 23.293]]}, "structure_relaxed_in_r2scan": {"lattice_angstrom": [[8.647, 0.0, 0.0], [0.0, 12.971, 0.0], [4.317, -3.801, 38.878]], "species": ["Y", "Y", "Y", "Y", "Ge", "Ge", "Ge", "Ge", "Ge", "Ge", "Ge", "Ge", "Y", "Y", "Y", "Y", "Y", "Y", "Y", "Y", "Te", "Te", "Te", "Te", "Te", "Te", "Zn", "Zn", "Zn", "Zn", "Zn", "Zn", "Te", "Te", "Te", "Te", "Te", "Te", "Zn", "Zn", "Zn", "Zn", "Zn", "Zn", "Te", "Te", "Te", "Te", "Te", "Te", "Zn", "Zn", "Zn", "Zn", "Zn", "Zn", "Te", "Te", "Te", "Te", "Te", "Te", "Zn", "Zn", "Zn", "Zn", "Zn", "Zn", "Te", "Te", "Te", "Te", "Te", "Te", "Zn", "Zn", "Zn", "Zn", "Zn", "Zn", "Te", "Te", "Te", "Te", "Te", "Te", "Zn", "Zn", "Zn", "Zn", "Zn", "Zn", "Te", "Te", "Te", "Te", "Te", "Te", "Zn", "Zn", "Zn", "Zn", "Zn", "Zn", "Te", "Te", "Te", "Te", "Te", "Te", "Y", "Y", "Y", "Y", "Y", "Y", "Y", "Y", "Ge", "Ge", "Ge", "Ge", "Ge", "Ge", "Ge", "Ge", "Y", "Y", "Y", "Y", "Y", "Y", "Y", "Y", "Ge", "Ge", "Ge", "Ge", "Ge", "Ge", "Ge", "Ge", "Y", "Y", "Y", "Y", "Y", "Y", "Y", "Y", "Ge", "Ge", "Ge", "Ge", "Ge", "Ge", "Ge", "Ge", "Y", "Y", "Y", "Y"], "cartesian_positions_angstrom": [[6.487, 0.298, -15.384], [2.163, 0.298, -15.384], [0.001, 6.759, -15.33], [4.325, 6.759, -15.33], [6.487, 8.412, -14.186], [2.163, 8.412, -14.186], [4.325, 1.814, -13.969], [8.649, 1.814, -13.969], [2.163, 10.938, -13.552], [6.487, 10.938, -13.552], [0.001, 4.41, -13.39], [4.325, 4.41, -13.39], [6.486, 6.088, -12.297], [2.163, 6.088, -12.297], [8.648, 12.445, -12.294], [4.325, 12.445, -12.294], [4.324, 9.048, -12.272], [0.001, 9.048, -12.272], [6.487, 2.54, -12.15], [2.163, 2.54, -12.15], [2.162, 0.168, -10.056], [6.486, 0.168, -10.056], [6.486, 8.478, -10.034], [2.163, 8.478, -10.034], [6.486, 4.379, -9.76], [2.162, 4.379, -9.76], [4.325, 8.595, -8.422], [0.001, 8.595, -8.422], [-0.0, 0.034, -8.436], [4.324, 0.034, -8.436], [4.324, 4.329, -8.339], [0.0, 4.329, -8.339], [4.324, 2.144, -6.85], [4.324, 6.5, -6.831], [4.324, 10.807, -6.946], [0.0, 2.144, -6.85], [0.0, 6.5, -6.831], [8.648, 10.807, -6.946], [6.486, 10.809, -5.35], [6.486, 2.162, -5.35], [6.486, 6.486, -5.35], [2.162, 10.809, -5.35], [2.162, 2.162, -5.35], [2.162, 6.486, -5.35], [6.486, 12.971, -3.822], [6.486, 4.324, -3.822], [6.486, 8.647, -3.822], [2.162, 12.971, -3.822], [2.162, 4.324, -3.822], [2.162, 8.647, -3.822], [0.0, 8.647, -2.293], [0.0, 0.0, -2.293], [0.0, 4.324, -2.293], [4.324, 8.647, -2.293], [4.324, 0.0, -2.293], [4.324, 4.324, -2.293], [0.0, 10.809, -0.764], [0.0, 2.162, -0.764], [0.0, 6.486, -0.764], [4.324, 10.809, -0.764], [4.324, 2.162, -0.764], [4.324, 6.486, -0.764], [2.162, 6.486, 0.764], [2.162, 10.809, 0.764], [2.162, 2.162, 0.764], [6.486, 6.486, 0.764], [6.486, 10.809, 0.764], [6.486, 2.162, 0.764], [2.162, 8.647, 2.293], [2.162, 12.971, 2.293], [2.162, 4.324, 2.293], [6.486, 8.647, 2.293], [6.486, 12.971, 2.293], [6.486, 4.324, 2.293], [4.324, 4.324, 3.822], [4.324, 8.647, 3.822], [4.324, 0.0, 3.822], [8.647, 4.324, 3.822], [8.647, 8.647, 3.822], [8.647, 0.0, 3.822], [4.324, 6.486, 5.35], [4.324, 10.809, 5.35], [4.324, 2.162, 5.35], [8.647, 6.486, 5.35], [8.647, 10.809, 5.35], [8.647, 2.162, 5.35], [6.485, 2.178, 6.878], [6.485, 6.453, 6.869], [6.485, 10.823, 6.877], [2.162, 2.178, 6.878], [2.162, 6.453, 6.869], [2.162, 10.823, 6.877], [2.16, 8.619, 8.335], [6.483, 8.619, 8.335], [6.484, 0.031, 8.385], [2.16, 0.031, 8.385], [6.482, 4.32, 8.466], [2.159, 4.32, 8.466], [8.644, 8.583, 9.828], [4.32, 8.583, 9.828], [4.321, 0.043, 9.904], [8.645, 0.043, 9.904], [8.644, 4.338, 10.007], [4.32, 4.338, 10.007], [0.015, 10.768, 11.258], [4.338, 10.768, 11.258], [8.644, 6.568, 11.535], [4.32, 6.568, 11.535], [4.32, 2.116, 11.588], [8.644, 2.115, 11.588], [4.319, 12.586, 13.664], [8.642, 12.586, 13.664], [2.158, 6.144, 13.76], [6.481, 6.144, 13.76], [2.158, 2.672, 13.808], [6.482, 2.672, 13.808], [8.644, 9.112, 13.832], [4.32, 9.112, 13.832], [8.643, 4.24, 15.013], [4.319, 4.24, 15.013], [2.158, 10.738, 14.956], [6.482, 10.738, 14.956], [2.157, 0.353, 15.487], [6.481, 0.353, 15.487], [8.643, 6.768, 15.674], [4.319, 6.768, 15.674], [2.157, 8.398, 16.847], [6.481, 8.398, 16.847], [8.642, 1.899, 16.878], [4.319, 1.899, 16.878], [2.157, 4.877, 17.069], [6.481, 4.877, 17.069], [4.319, 11.409, 16.978], [8.643, 11.409, 16.978], [2.157, 0.009, 18.346], [6.48, 0.009, 18.346], [4.319, 6.492, 18.339], [8.642, 6.492, 18.339], [2.157, 2.55, 18.868], [6.48, 2.55, 18.868], [4.319, 9.08, 18.808], [8.642, 9.08, 18.808], [2.157, 10.685, 20.12], [6.48, 10.685, 20.12], [4.318, 4.164, 20.144], [8.642, 4.164, 20.144], [2.157, 7.187, 20.231], [6.48, 7.187, 20.231], [4.318, 0.681, 20.262], [8.642, 0.681, 20.262], [2.156, 2.274, 21.581], [6.48, 2.274, 21.581], [4.318, 8.812, 21.502], [8.642, 8.812, 21.502], [2.157, 4.857, 22.04], [6.48, 4.857, 22.04], [4.318, 11.362, 22.038], [8.642, 11.362, 22.038], [2.156, -0.049, 23.429], [6.48, -0.049, 23.429], [4.318, 6.486, 23.289], [8.642, 6.486, 23.289]]}}, {"contact_face": "(110)", "contact_strains_percent": [0.4, -2.2], "area_angstrom2": 112.2, "formula": "Ge30Te51Y41Zn42", "electron_barrier_eV": 0.81, "hole_barrier_eV": 1.15, "interface_energy_J_per_m2": -0.03, "rough_electron_barriers_at_the_semiconductors_upper_and_lower_faces_from_the_field_in_its_middle_eV": [1.15, 0.46], "k_mesh": [4, 2, 1], "largest_force_eV_per_angstrom": 0.035, "relaxation_settled": true, "thickest_mixed_layer_angstrom": 1.2, "contact_atoms": 71, "contact_atoms_over_3.6_angstrom_from_the_semiconductors": 50, "structure_from_the_learned_potential": {"lattice_angstrom": [[4.324, 8.647, 0.0], [-8.647, 8.647, 0.0], [-0.717, -3.439, 39.475]], "species": ["Ge", "Ge", "Ge", "Ge", "Ge", "Ge", "Ge", "Ge", "Ge", "Ge", "Y", "Y", "Y", "Y", "Y", "Y", "Y", "Y", "Y", "Y", "Te", "Te", "Te", "Te", "Te", "Te", "Te", "Te", "Zn", "Zn", "Zn", "Zn", "Zn", "Zn", "Te", "Te", "Te", "Te", "Te", "Te", "Zn", "Zn", "Zn", "Zn", "Zn", "Zn", "Te", "Te", "Te", "Te", "Te", "Te", "Zn", "Zn", "Zn", "Zn", "Zn", "Zn", "Te", "Te", "Te", "Te", "Te", "Te", "Zn", "Zn", "Zn", "Zn", "Zn", "Zn", "Te", "Te", "Te", "Te", "Te", "Te", "Zn", "Zn", "Zn", "Zn", "Zn", "Zn", "Te", "Te", "Te", "Te", "Te", "Te", "Zn", "Zn", "Zn", "Zn", "Zn", "Zn", "Te", "Te", "Te", "Te", "Te", "Te", "Zn", "Zn", "Zn", "Zn", "Zn", "Te", "Te", "Y", "Te", "Te", "Te", "Zn", "Te", "Te", "Y", "Y", "Y", "Y", "Y", "Y", "Y", "Y", "Y", "Y", "Ge", "Ge", "Ge", "Ge", "Ge", "Ge", "Ge", "Ge", "Ge", "Ge", "Y", "Y", "Y", "Y", "Y", "Y", "Y", "Y", "Y", "Y", "Ge", "Ge", "Ge", "Ge", "Ge", "Ge", "Ge", "Ge", "Ge", "Ge", "Y", "Y", "Y", "Y", "Y", "Y", "Y", "Y", "Y", "Y"], "cartesian_positions_angstrom": [[-6.671, 10.358, -15.329], [-0.569, 6.893, -15.284], [-4.101, 5.187, -15.304], [2.818, 8.639, -15.296], [-3.21, 12.094, -15.3], [-0.478, 2.358, -14.606], [0.362, 9.272, -14.572], [-5.659, 12.757, -14.511], [-3.11, 7.522, -14.498], [-2.209, 14.436, -14.465], [-1.767, 4.786, -13.658], [-7.808, 8.259, -13.652], [-0.862, 11.72, -13.618], [-4.369, 9.978, -13.614], [1.772, 6.577, -13.481], [2.197, 10.017, -12.462], [1.363, 3.021, -12.419], [-1.26, 8.226, -12.374], [-3.831, 13.351, -12.23], [-4.723, 6.499, -12.2], [-0.119, 5.497, -11.345], [-2.59, 10.772, -11.354], [-6.232, 9.061, -11.264], [-3.413, 3.802, -11.227], [2.068, 8.28, -10.082], [-5.892, 12.8, -9.971], [-2.171, 14.339, -9.78], [-2.46, 7.455, -9.729], [-0.165, 8.533, -8.574], [-0.261, 12.953, -8.6], [-3.964, 13.06, -8.303], [-4.044, 8.603, -8.136], [3.836, 8.724, -8.228], [0.505, 4.594, -8.652], [0.016, 2.333, -7.067], [0.033, 6.477, -6.892], [-0.049, 10.774, -7.084], [-4.343, 6.372, -6.773], [-4.284, 10.841, -6.895], [-4.344, 15.211, -6.808], [-6.486, 6.486, -5.35], [-6.486, 10.809, -5.35], [2.162, 6.486, -5.35], [-2.162, 2.162, -5.35], [-2.162, 6.486, -5.35], [-2.162, 10.809, -5.35], [-6.486, 8.647, -3.822], [-6.486, 12.971, -3.822], [2.162, 8.647, -3.822], [-2.162, 4.324, -3.822], [-2.162, 8.647, -3.822], [-2.162, 12.971, -3.822], [-4.324, 4.324, -2.293], [-4.324, 8.647, -2.293], [-4.324, 12.971, -2.293], [4.324, 8.647, -2.293], [0.0, 4.324, -2.293], [0.0, 8.647, -2.293], [-4.324, 6.486, -0.764], [-4.324, 10.809, -0.764], [-4.324, 15.133, -0.764], [0.0, 2.162, -0.764], [0.0, 6.486, -0.764], [0.0, 10.809, -0.764], [-2.162, 2.162, 0.764], [-2.162, 6.486, 0.764], [-2.162, 10.809, 0.764], [-6.486, 6.486, 0.764], [-6.486, 10.809, 0.764], [2.162, 6.486, 0.764], [-2.162, 4.324, 2.293], [-2.162, 8.647, 2.293], [-2.162, 12.971, 2.293], [-6.486, 8.647, 2.293], [-6.486, 12.971, 2.293], [2.162, 8.647, 2.293], [4.324, 8.647, 3.822], [0.0, 4.324, 3.822], [0.0, 8.647, 3.822], [0.0, 12.971, 3.822], [-4.324, 8.647, 3.822], [-4.324, 12.971, 3.822], [0.0, 2.162, 5.35], [0.0, 6.486, 5.35], [0.0, 10.809, 5.35], [-4.324, 6.486, 5.35], [-4.324, 10.809, 5.35], [-4.324, 15.133, 5.35], [-6.46, 6.524, 6.77], [-6.472, 10.944, 6.927], [2.117, 6.49, 6.926], [2.169, 10.73, 6.921], [-2.156, 6.568, 6.953], [-2.169, 10.602, 6.768], [-2.332, 12.909, 8.041], [1.938, 8.61, 8.423], [-1.872, 8.72, 8.515], [-6.354, 8.632, 8.416], [-6.48, 12.99, 8.639], [-2.171, 4.309, 8.592], [-4.505, 16.634, 9.528], [-0.247, 12.932, 9.545], [-4.091, 8.988, 9.715], [-4.066, 14.244, 9.693], [0.021, 3.799, 10.113], [-0.204, 1.392, 11.377], [-1.898, 13.458, 11.548], [-6.641, 7.87, 11.643], [-4.917, 10.698, 11.818], [-3.373, 7.369, 11.927], [0.15, 4.919, 12.737], [-2.32, 10.0, 12.838], [0.972, 11.602, 12.871], [-4.969, 15.226, 12.859], [-7.192, 10.9, 13.869], [2.431, 9.169, 13.876], [-3.71, 12.63, 13.896], [-1.156, 7.355, 13.974], [-4.589, 5.546, 13.997], [-4.237, 8.983, 14.847], [-1.539, 3.866, 15.151], [1.941, 5.613, 15.142], [-0.705, 10.734, 15.199], [-3.209, 16.02, 15.223], [0.72, 8.074, 16.079], [-5.352, 11.515, 16.081], [-0.165, 1.189, 16.099], [-2.755, 6.292, 16.142], [-1.926, 13.242, 16.151], [-1.864, 8.661, 16.813], [-5.2, 6.971, 16.835], [0.824, 3.516, 16.843], [-4.379, 13.88, 16.859], [1.688, 10.422, 16.865], [3.036, 7.728, 17.939], [-3.895, 4.242, 17.955], [-6.463, 9.454, 17.934], [-0.421, 5.992, 17.937], [-3.048, 11.152, 17.94], [0.038, 9.331, 19.05], [-2.533, 14.528, 19.066], [-0.8, 2.428, 19.073], [-3.404, 7.591, 19.079], [-5.994, 12.794, 19.066], [-1.188, 11.804, 20.181], [-8.096, 8.365, 20.172], [-2.05, 4.896, 20.179], [-4.642, 10.083, 20.176], [1.413, 6.635, 20.167], [-3.657, 12.437, 20.853], [2.396, 8.993, 20.844], [-4.53, 5.512, 20.86], [-7.107, 10.718, 20.858], [-1.068, 7.252, 20.847], [-4.902, 14.918, 21.954], [1.162, 11.456, 21.979], [-5.759, 8.004, 21.964], [0.29, 4.548, 21.958], [-2.308, 9.724, 21.966], [0.772, 7.895, 23.069], [-1.826, 13.063, 23.101], [-0.063, 0.988, 23.091], [-2.692, 6.151, 23.093], [-5.271, 11.353, 23.112]]}, "structure_relaxed_in_r2scan": {"lattice_angstrom": [[4.324, 8.647, 0.0], [-8.647, 8.647, 0.0], [-0.706, -3.44, 39.472]], "species": ["Ge", "Ge", "Ge", "Ge", "Ge", "Ge", "Ge", "Ge", "Ge", "Ge", "Y", "Y", "Y", "Y", "Y", "Y", "Y", "Y", "Y", "Y", "Te", "Te", "Te", "Te", "Te", "Te", "Te", "Te", "Zn", "Zn", "Zn", "Zn", "Zn", "Zn", "Te", "Te", "Te", "Te", "Te", "Te", "Zn", "Zn", "Zn", "Zn", "Zn", "Zn", "Te", "Te", "Te", "Te", "Te", "Te", "Zn", "Zn", "Zn", "Zn", "Zn", "Zn", "Te", "Te", "Te", "Te", "Te", "Te", "Zn", "Zn", "Zn", "Zn", "Zn", "Zn", "Te", "Te", "Te", "Te", "Te", "Te", "Zn", "Zn", "Zn", "Zn", "Zn", "Zn", "Te", "Te", "Te", "Te", "Te", "Te", "Zn", "Zn", "Zn", "Zn", "Zn", "Zn", "Te", "Te", "Te", "Te", "Te", "Te", "Zn", "Zn", "Zn", "Zn", "Zn", "Te", "Te", "Y", "Te", "Te", "Te", "Zn", "Te", "Te", "Y", "Y", "Y", "Y", "Y", "Y", "Y", "Y", "Y", "Y", "Ge", "Ge", "Ge", "Ge", "Ge", "Ge", "Ge", "Ge", "Ge", "Ge", "Y", "Y", "Y", "Y", "Y", "Y", "Y", "Y", "Y", "Y", "Ge", "Ge", "Ge", "Ge", "Ge", "Ge", "Ge", "Ge", "Ge", "Ge", "Y", "Y", "Y", "Y", "Y", "Y", "Y", "Y", "Y", "Y"], "cartesian_positions_angstrom": [[-6.693, 10.36, -15.32], [-0.6, 6.898, -15.291], [-4.109, 5.175, -15.314], [2.814, 8.628, -15.302], [-3.233, 12.101, -15.295], [-0.489, 2.357, -14.613], [0.344, 9.266, -14.576], [-5.672, 12.756, -14.518], [-3.124, 7.512, -14.52], [-2.21, 14.436, -14.471], [-1.766, 4.793, -13.674], [-7.807, 8.262, -13.648], [-0.876, 11.712, -13.632], [-4.378, 9.968, -13.621], [1.748, 6.571, -13.52], [2.182, 9.993, -12.473], [1.336, 2.995, -12.426], [-1.289, 8.211, -12.391], [-3.837, 13.342, -12.218], [-4.715, 6.466, -12.216], [-0.097, 5.513, -11.352], [-2.599, 10.774, -11.357], [-6.205, 9.046, -11.262], [-3.411, 3.795, -11.248], [2.104, 8.263, -10.071], [-5.92, 12.719, -9.918], [-2.181, 14.348, -9.751], [-2.418, 7.484, -9.687], [-0.14, 8.54, -8.59], [-0.282, 12.935, -8.631], [-3.972, 13.061, -8.308], [-4.031, 8.611, -8.115], [3.847, 8.734, -8.213], [0.538, 4.643, -8.645], [0.009, 2.339, -7.038], [0.032, 6.494, -6.875], [-0.047, 10.778, -7.076], [-4.34, 6.362, -6.775], [-4.277, 10.846, -6.87], [-4.342, 15.211, -6.797], [-6.486, 6.486, -5.35], [-6.486, 10.809, -5.35], [2.162, 6.486, -5.35], [-2.162, 2.162, -5.35], [-2.162, 6.486, -5.35], [-2.162, 10.809, -5.35], [-6.486, 8.647, -3.822], [-6.486, 12.971, -3.822], [2.162, 8.647, -3.822], [-2.162, 4.324, -3.822], [-2.162, 8.647, -3.822], [-2.162, 12.971, -3.822], [-4.324, 4.324, -2.293], [-4.324, 8.647, -2.293], [-4.324, 12.971, -2.293], [4.324, 8.647, -2.293], [0.0, 4.324, -2.293], [0.0, 8.647, -2.293], [-4.324, 6.486, -0.764], [-4.324, 10.809, -0.764], [-4.324, 15.133, -0.764], [0.0, 2.162, -0.764], [0.0, 6.486, -0.764], [0.0, 10.809, -0.764], [-2.162, 2.162, 0.764], [-2.162, 6.486, 0.764], [-2.162, 10.809, 0.764], [-6.486, 6.486, 0.764], [-6.486, 10.809, 0.764], [2.162, 6.486, 0.764], [-2.162, 4.324, 2.293], [-2.162, 8.647, 2.293], [-2.162, 12.971, 2.293], [-6.486, 8.647, 2.293], [-6.486, 12.971, 2.293], [2.162, 8.647, 2.293], [4.324, 8.647, 3.822], [0.0, 4.324, 3.822], [0.0, 8.647, 3.822], [0.0, 12.971, 3.822], [-4.324, 8.647, 3.822], [-4.324, 12.971, 3.822], [0.0, 2.162, 5.35], [0.0, 6.486, 5.35], [0.0, 10.809, 5.35], [-4.324, 6.486, 5.35], [-4.324, 10.809, 5.35], [-4.324, 15.133, 5.35], [-6.457, 6.557, 6.774], [-6.466, 10.972, 6.947], [2.114, 6.486, 6.946], [2.171, 10.729, 6.935], [-2.163, 6.575, 6.964], [-2.169, 10.594, 6.771], [-2.336, 12.928, 7.998], [1.945, 8.609, 8.421], [-1.89, 8.721, 8.521], [-6.35, 8.668, 8.389], [-6.465, 13.01, 8.661], [-2.171, 4.31, 8.576], [-4.487, 16.634, 9.527], [-0.254, 12.909, 9.517], [-4.112, 8.954, 9.733], [-3.978, 14.275, 9.726], [0.016, 3.788, 10.126], [-0.191, 1.386, 11.348], [-1.894, 13.419, 11.521], [-6.662, 7.823, 11.688], [-4.896, 10.687, 11.832], [-3.374, 7.372, 11.955], [0.143, 4.886, 12.771], [-2.303, 9.986, 12.865], [0.958, 11.606, 12.868], [-4.994, 15.212, 12.88], [-7.201, 10.875, 13.875], [2.432, 9.17, 13.877], [-3.722, 12.632, 13.892], [-1.156, 7.359, 13.975], [-4.614, 5.552, 14.01], [-4.249, 8.986, 14.882], [-1.556, 3.856, 15.156], [1.939, 5.601, 15.166], [-0.7, 10.73, 15.204], [-3.212, 16.007, 15.223], [0.719, 8.062, 16.088], [-5.355, 11.495, 16.071], [-0.18, 1.175, 16.112], [-2.766, 6.283, 16.145], [-1.936, 13.242, 16.162], [-1.863, 8.652, 16.81], [-5.198, 6.98, 16.863], [0.819, 3.51, 16.85], [-4.371, 13.873, 16.863], [1.68, 10.422, 16.876], [3.038, 7.727, 17.947], [-3.903, 4.248, 17.957], [-6.473, 9.456, 17.934], [-0.43, 5.99, 17.936], [-3.048, 11.145, 17.932], [0.037, 9.325, 19.058], [-2.538, 14.528, 19.078], [-0.81, 2.429, 19.082], [-3.401, 7.593, 19.1], [-5.996, 12.79, 19.069], [-1.194, 11.788, 20.163], [-8.098, 8.356, 20.16], [-2.055, 4.886, 20.168], [-4.644, 10.074, 20.164], [1.41, 6.614, 20.152], [-3.661, 12.44, 20.866], [2.395, 8.997, 20.855], [-4.538, 5.516, 20.872], [-7.111, 10.724, 20.864], [-1.066, 7.254, 20.859], [-4.906, 14.917, 21.938], [1.158, 11.457, 21.956], [-5.766, 8.0, 21.95], [0.286, 4.544, 21.942], [-2.309, 9.718, 21.949], [0.778, 7.889, 23.063], [-1.831, 13.06, 23.088], [-0.068, 0.983, 23.076], [-2.699, 6.153, 23.086], [-5.269, 11.349, 23.104]]}}, {"contact_face": "(021)", "contact_strains_percent": [6.3, 2.6], "area_angstrom2": 93.5, "formula": "Ge24Te41Y31Zn35", "electron_barrier_eV": 0.79, "hole_barrier_eV": 1.17, "interface_energy_J_per_m2": -0.09, "rough_electron_barriers_at_the_semiconductors_upper_and_lower_faces_from_the_field_in_its_middle_eV": [1.16, 0.41], "k_mesh": [4, 4, 1], "largest_force_eV_per_angstrom": 0.071, "relaxation_settled": true, "thickest_mixed_layer_angstrom": 0.3, "contact_atoms": 55, "contact_atoms_over_3.6_angstrom_from_the_semiconductors": 42, "structure_from_the_learned_potential": {"lattice_angstrom": [[4.324, 8.647, 0.0], [-8.647, 4.324, 0.0], [-3.306, 2.423, 38.631]], "species": ["Y", "Y", "Y", "Ge", "Ge", "Ge", "Ge", "Ge", "Ge", "Y", "Y", "Y", "Y", "Y", "Y", "Te", "Te", "Te", "Y", "Te", "Te", "Te", "Zn", "Zn", "Zn", "Zn", "Zn", "Te", "Te", "Te", "Te", "Te", "Zn", "Zn", "Zn", "Zn", "Zn", "Te", "Te", "Te", "Te", "Te", "Zn", "Zn", "Zn", "Zn", "Zn", "Te", "Te", "Te", "Te", "Te", "Zn", "Zn", "Zn", "Zn", "Zn", "Te", "Te", "Te", "Te", "Te", "Zn", "Zn", "Zn", "Zn", "Zn", "Te", "Te", "Te", "Te", "Te", "Zn", "Zn", "Zn", "Zn", "Zn", "Te", "Te", "Te", "Te", "Te", "Zn", "Zn", "Zn", "Zn", "Zn", "Te", "Te", "Te", "Te", "Te", "Y", "Y", "Y", "Y", "Y", "Y", "Ge", "Ge", "Ge", "Ge", "Ge", "Ge", "Y", "Y", "Y", "Y", "Y", "Y", "Ge", "Ge", "Ge", "Ge", "Ge", "Ge", "Y", "Y", "Y", "Y", "Y", "Y", "Ge", "Ge", "Ge", "Ge", "Ge", "Ge", "Y", "Y", "Y"], "cartesian_positions_angstrom": [[-5.53, 6.831, -15.565], [-1.221, 8.282, -15.552], [-1.202, 1.0, -15.554], [-3.899, 9.195, -14.336], [0.402, 3.227, -14.357], [0.498, 10.469, -14.32], [-0.506, 5.956, -13.848], [-4.708, 4.537, -13.791], [-4.681, 11.546, -13.463], [2.171, 4.816, -12.718], [-1.81, 10.677, -12.588], [-1.939, 3.209, -12.555], [-7.285, 5.402, -12.551], [-3.083, 6.734, -12.52], [1.027, 8.131, -12.552], [-1.236, 0.895, -10.706], [-5.43, 7.47, -10.59], [-1.881, 8.693, -10.333], [-4.449, 10.794, -10.348], [1.268, 6.304, -10.079], [-2.358, 4.761, -10.043], [-6.343, 3.969, -10.01], [-0.202, 4.575, -8.563], [-4.086, 8.393, -8.446], [-8.431, 4.572, -8.445], [-4.256, 4.201, -8.386], [-0.002, 8.456, -8.478], [0.053, 10.672, -6.96], [-4.304, 6.37, -6.837], [-4.353, 10.803, -7.049], [0.048, 2.364, -6.989], [-0.046, 6.498, -6.748], [2.162, 6.486, -5.35], [-2.162, 2.162, -5.35], [-2.162, 6.486, -5.35], [-2.162, 10.809, -5.35], [-6.486, 6.486, -5.35], [2.162, 8.647, -3.822], [-2.162, 4.324, -3.822], [-2.162, 8.647, -3.822], [-6.486, 4.324, -3.822], [-6.486, 8.647, -3.822], [-4.324, 8.647, -2.293], [0.0, 0.0, -2.293], [0.0, 4.324, -2.293], [0.0, 8.647, -2.293], [-4.324, 4.324, -2.293], [-4.324, 10.809, -0.764], [0.0, 2.162, -0.764], [0.0, 6.486, -0.764], [0.0, 10.809, -0.764], [-4.324, 6.486, -0.764], [-2.162, 6.486, 0.764], [-2.162, 10.809, 0.764], [-6.486, 6.486, 0.764], [2.162, 6.486, 0.764], [-2.162, 2.162, 0.764], [-2.162, 8.647, 2.293], [-6.486, 4.324, 2.293], [-6.486, 8.647, 2.293], [2.162, 8.647, 2.293], [-2.162, 4.324, 2.293], [0.0, 4.324, 3.822], [0.0, 8.647, 3.822], [-4.324, 4.324, 3.822], [-4.324, 8.647, 3.822], [-8.647, 4.324, 3.822], [0.0, 6.486, 5.35], [0.0, 10.809, 5.35], [-4.324, 6.486, 5.35], [-4.324, 10.809, 5.35], [0.0, 2.162, 5.35], [-6.512, 6.452, 6.904], [2.176, 6.642, 6.901], [-2.147, 2.027, 6.89], [-2.159, 6.526, 6.818], [-2.181, 10.789, 6.856], [-2.089, 4.339, 8.283], [-6.445, 8.7, 8.357], [-2.173, 8.632, 8.404], [2.383, 8.671, 8.563], [-6.559, 4.237, 8.452], [-4.257, 4.203, 9.659], [0.103, 8.727, 9.749], [0.037, 4.772, 9.743], [-4.331, 8.238, 9.877], [-7.341, 4.06, 11.138], [-4.712, 6.075, 11.413], [-0.312, 6.827, 11.564], [-4.222, 2.22, 11.561], [-0.12, 3.13, 11.745], [-4.312, 9.886, 11.912], [1.775, 5.246, 13.565], [-3.234, 7.474, 13.541], [0.907, 8.781, 13.59], [-7.451, 5.756, 13.599], [-2.364, 3.9, 13.655], [-2.176, 11.158, 13.672], [3.62, 7.678, 14.773], [-4.922, 4.674, 14.997], [-0.683, 6.052, 15.025], [-5.734, 7.408, 15.372], [-1.447, 8.868, 15.393], [-1.428, 1.502, 15.408], [-4.153, 9.633, 16.634], [0.186, 3.8, 16.658], [-4.128, 2.378, 16.678], [-3.015, 6.149, 16.833], [1.302, 7.556, 16.809], [-7.334, 4.687, 16.863], [-1.383, 1.246, 18.061], [-5.695, 7.03, 18.049], [-1.374, 8.465, 18.078], [-2.205, 3.78, 18.562], [2.112, 5.236, 18.544], [-2.213, 10.986, 18.549], [3.739, 7.534, 19.764], [-4.909, 4.649, 19.76], [-0.583, 6.096, 19.763], [-3.761, 8.413, 19.941], [0.56, 9.86, 19.97], [0.569, 2.649, 19.942], [-2.122, 3.511, 21.18], [2.2, 4.958, 21.171], [-2.135, 10.729, 21.173], [-2.979, 6.047, 21.616], [1.352, 7.517, 21.653], [-7.292, 4.616, 21.624], [-1.319, 1.179, 22.87], [-5.667, 6.918, 22.872], [-1.369, 8.373, 22.826]]}, "structure_relaxed_in_r2scan": {"lattice_angstrom": [[4.324, 8.647, 0.0], [-8.647, 4.324, 0.0], [-3.323, 2.453, 38.602]], "species": ["Y", "Y", "Y", "Ge", "Ge", "Ge", "Ge", "Ge", "Ge", "Y", "Y", "Y", "Y", "Y", "Y", "Te", "Te", "Te", "Y", "Te", "Te", "Te", "Zn", "Zn", "Zn", "Zn", "Zn", "Te", "Te", "Te", "Te", "Te", "Zn", "Zn", "Zn", "Zn", "Zn", "Te", "Te", "Te", "Te", "Te", "Zn", "Zn", "Zn", "Zn", "Zn", "Te", "Te", "Te", "Te", "Te", "Zn", "Zn", "Zn", "Zn", "Zn", "Te", "Te", "Te", "Te", "Te", "Zn", "Zn", "Zn", "Zn", "Zn", "Te", "Te", "Te", "Te", "Te", "Zn", "Zn", "Zn", "Zn", "Zn", "Te", "Te", "Te", "Te", "Te", "Zn", "Zn", "Zn", "Zn", "Zn", "Te", "Te", "Te", "Te", "Te", "Y", "Y", "Y", "Y", "Y", "Y", "Ge", "Ge", "Ge", "Ge", "Ge", "Ge", "Y", "Y", "Y", "Y", "Y", "Y", "Ge", "Ge", "Ge", "Ge", "Ge", "Ge", "Y", "Y", "Y", "Y", "Y", "Y", "Ge", "Ge", "Ge", "Ge", "Ge", "Ge", "Y", "Y", "Y"], "cartesian_positions_angstrom": [[-5.491, 6.807, -15.559], [-1.229, 8.241, -15.553], [-1.18, 0.976, -15.546], [-3.878, 9.146, -14.305], [0.411, 3.263, -14.37], [0.481, 10.482, -14.348], [-0.498, 5.887, -13.815], [-4.693, 4.49, -13.781], [-4.692, 11.576, -13.56], [2.192, 4.804, -12.713], [-1.814, 10.631, -12.603], [-1.942, 3.242, -12.57], [-7.308, 5.371, -12.549], [-3.096, 6.765, -12.505], [1.092, 8.11, -12.59], [-1.222, 0.881, -10.707], [-5.456, 7.439, -10.586], [-1.878, 8.678, -10.331], [-4.426, 10.729, -10.362], [1.286, 6.322, -10.051], [-2.363, 4.746, -10.022], [-6.364, 3.936, -9.99], [-0.212, 4.583, -8.573], [-4.102, 8.428, -8.459], [-8.473, 4.554, -8.424], [-4.265, 4.182, -8.389], [-0.027, 8.436, -8.49], [0.053, 10.655, -6.944], [-4.309, 6.382, -6.84], [-4.357, 10.86, -6.972], [0.047, 2.369, -6.981], [-0.044, 6.49, -6.741], [2.162, 6.486, -5.35], [-2.162, 2.162, -5.35], [-2.162, 6.486, -5.35], [-2.162, 10.809, -5.35], [-6.486, 6.486, -5.35], [2.162, 8.647, -3.822], [-2.162, 4.324, -3.822], [-2.162, 8.647, -3.822], [-6.486, 4.324, -3.822], [-6.486, 8.647, -3.822], [-4.324, 8.647, -2.293], [0.0, 0.0, -2.293], [0.0, 4.324, -2.293], [0.0, 8.647, -2.293], [-4.324, 4.324, -2.293], [-4.324, 10.809, -0.764], [0.0, 2.162, -0.764], [0.0, 6.486, -0.764], [0.0, 10.809, -0.764], [-4.324, 6.486, -0.764], [-2.162, 6.486, 0.764], [-2.162, 10.809, 0.764], [-6.486, 6.486, 0.764], [2.162, 6.486, 0.764], [-2.162, 2.162, 0.764], [-2.162, 8.647, 2.293], [-6.486, 4.324, 2.293], [-6.486, 8.647, 2.293], [2.162, 8.647, 2.293], [-2.162, 4.324, 2.293], [0.0, 4.324, 3.822], [0.0, 8.647, 3.822], [-4.324, 4.324, 3.822], [-4.324, 8.647, 3.822], [-8.647, 4.324, 3.822], [0.0, 6.486, 5.35], [0.0, 10.809, 5.35], [-4.324, 6.486, 5.35], [-4.324, 10.809, 5.35], [0.0, 2.162, 5.35], [-6.509, 6.456, 6.931], [2.17, 6.64, 6.911], [-2.151, 2.037, 6.894], [-2.159, 6.53, 6.837], [-2.182, 10.796, 6.866], [-2.077, 4.336, 8.288], [-6.441, 8.714, 8.358], [-2.157, 8.648, 8.397], [2.368, 8.681, 8.537], [-6.571, 4.235, 8.458], [-4.247, 4.189, 9.655], [0.111, 8.749, 9.778], [0.044, 4.752, 9.779], [-4.313, 8.266, 9.872], [-7.234, 4.046, 11.169], [-4.712, 6.11, 11.328], [-0.288, 6.825, 11.531], [-4.23, 2.224, 11.57], [-0.109, 3.117, 11.782], [-4.296, 9.877, 11.945], [1.767, 5.242, 13.572], [-3.233, 7.397, 13.522], [0.92, 8.745, 13.609], [-7.416, 5.725, 13.614], [-2.376, 3.828, 13.717], [-2.165, 11.139, 13.695], [3.632, 7.681, 14.763], [-4.916, 4.673, 14.973], [-0.693, 6.066, 15.044], [-5.742, 7.408, 15.399], [-1.44, 8.836, 15.416], [-1.421, 1.498, 15.42], [-4.176, 9.642, 16.656], [0.16, 3.798, 16.692], [-4.119, 2.382, 16.695], [-3.027, 6.119, 16.841], [1.312, 7.55, 16.83], [-7.344, 4.676, 16.882], [-1.38, 1.248, 18.081], [-5.704, 7.024, 18.057], [-1.384, 8.473, 18.073], [-2.209, 3.769, 18.561], [2.111, 5.221, 18.555], [-2.213, 10.961, 18.557], [3.716, 7.525, 19.769], [-4.908, 4.653, 19.775], [-0.582, 6.105, 19.778], [-3.775, 8.418, 19.937], [0.569, 9.87, 19.952], [0.559, 2.658, 19.946], [-2.133, 3.54, 21.164], [2.188, 4.987, 21.165], [-2.143, 10.755, 21.151], [-2.983, 6.059, 21.574], [1.336, 7.517, 21.629], [-7.301, 4.607, 21.59], [-1.33, 1.189, 22.837], [-5.675, 6.928, 22.829], [-1.377, 8.363, 22.792]]}}], "notes_on_the_results": {"notes": ["in cells 1, 2, 3 and 4 the two interfaces together are rich in the semiconductor's anions, as the search could choose among a face's endings and add atoms; a real contact with fewer to draw on could have another barrier", "in 1 of its 4 cells the two crystals have mixed, so the interface isn't abrupt: the barrier there is that of the mixed layer found, and not of the contact's own crystal and face, and the interface energy includes the heat of that reaction, as far as this thin cell and short search let it go", "the search could add or remove atoms at the chemical potentials given, as if from a reservoir, and the interface energy includes what that gained; had the two crystals been their only source, with pure elements left over, the same cells would give 0.82 J/m², or less if those elements reacted in turn", "the calculated gap is 0.2 to 0.4 eV narrower than the measured one"]}, "run_times": ["structure search with the learned potential PET-MAD, 5 runs (106 to 173 atoms): 623 to 1,102 s each on 16 vCPUs (AMD EPYC).", "r²SCAN relaxation in our DFT code, 2 runs (106 to 131 atoms): 90 to 140 s each on 16 vCPUs (AMD EPYC).", "r²SCAN single point in our DFT code (106 atoms): 363 s on 16 vCPUs (AMD EPYC).", "r²SCAN relaxation in our DFT code, 2 runs (162 to 164 atoms): 141 to 190 s each on 60 vCPUs (AMD EPYC).", "r²SCAN single point in our DFT code, 3 runs (131 to 164 atoms): 100 to 192 s each on 60 vCPUs (AMD EPYC)."]}